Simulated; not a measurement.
{"formula": "NiFeGaO4", "space_group": "Imma", "property": "band gap", "method": {"name": "HSE06, without phonons or spin–orbit coupling", "program": "dft", "known_error": "In our tests on 44 magnetic insulators of 3d metals, HSE06 missed the measured gap, mostly an edge of absorption, by 0.7 eV on average, and was usually too wide."}, "notes": ["The least direct gap is taken within one spin.", "HSE06's band edges were sought on its k-mesh, at points where the ground state's bands lie at or near their edges, and where its own levels pointed to a narrower gap. So a place that symmetry doesn't fix is usually taken from those bands, and is only rough.", "Excitations within a partly filled d shell can absorb light far below this gap.", "Coordinates of k are in the reciprocal axes of the conventional cell.", "The remaining notes are on the crystal's structure and ground state.", "r²SCAN+U can choose the wrong magnetic order, or give one to a crystal that really has none."], "structure": {"cell": {"a": 5.858, "b": 5.9, "c": 8.32}, "sites": [["Ni", "4c", 0.25, 0.25, 0.25], ["Fe", "4e", 0, 0.25, 0.6309], ["Ga", "4a", 0, 0, 0], ["O", "8h", 0, 0.009, 0.2369], ["O", "8i", 0.231, 0.25, 0.0034]], "relaxed_in": "r²SCAN+U (U = 2.4 eV on Ni and 2.5 eV on Fe)", "starting_structure": "a calculated one from the Materials Project"}, "values": {"band_gap_eV": 3.05, "gap_type": "indirect", "valence_top_at": "Γ", "conduction_bottom_at": "near k = (0.68, 0, 0.01)", "least_direct_gap_eV": 3.23, "least_direct_gap_at": "Γ", "sizes_of_the_largest_moments_within_atomic_spheres_μB": {"Fe": 3.83, "Ni": 1.65}}, "ground_state": {"method": "r²SCAN+U", "program": "dft", "energy_above_hull_meV_per_atom": 18, "band_gap_eV": 2.07, "magnetic_order": "ferrimagnetic"}, "notes_on_the_results": {"notes": ["Both edges belong to the minority spin."]}, "run_times": {"this_property": ["HSE06 single point with band energies (14 atoms, 48 k-points, bands at 7 k-points, spin-polarised): 28 s on 16 vCPUs (AMD EPYC)."]}}